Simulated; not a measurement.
{"formula": "AlNbVO6", "space_group": "P4_2nm", "property": "magnetic ordering temperature, exchange couplings and magnons", "method": {"name": "r²SCAN+U (U = 1 eV on V) fit to collinear orders' energies, with a classical Monte Carlo", "program": "The DFT code and UppASD 6.0.2", "known_error": "On oxides and fluorides with a U it was mostly too low, and came within a quarter of the measured ordering temperature for 7 of 9 in our first test but only 1 of 11 in a second, where it gave 0.1 to 2 times the measured one, and it was far too high for a ferromagnetic iodide."}, "notes": ["These values belong to the calculated collinear order, which may well not be the real one, and another order would have others.", "The couplings are from the energies of collinear orders, with the relaxed crystal held. 14 runs were made, in cells of up to 36 atoms. The k-meshes have 24 to 75 points.", "The model leaves out anisotropy, which can hold a collinear order against a small gain.", "The Curie–Weiss temperature is much rougher than an ordering temperature, and can have the wrong sign where couplings compete.", "A coupling's neighbours are the number of such pairs that an atom of its first site has, on average.", "With the same couplings, quantum spins S would have mean-field and Curie–Weiss temperatures (S + 1)/S times as large as these classical ones.", "With a U the couplings and magnons may still be too strong. Classical spins order too low, which can hide that in the temperature.", "The remaining notes are on the crystal's structure and ground state.", "r²SCAN+U can choose the wrong magnetic order, or give one to a crystal that really has none.", "A U can give moments to a compound with one d electron that really has none, as it does the metal SrVO₃, and VO₂, whose ions really pair."], "caution": "Some of these results are doubtful; see the notes after them.", "structure": {"cell": {"a": 4.53, "c": 8.875}, "sites": [["Al", "2a", 0, 0, 0], ["Nb", "2a", 0, 0, 0.3392], ["V", "2a", 0, 0, 0.6703], ["O", "4c", 0.1903, 0.1903, 0.8354], ["O", "4c", 0.2026, 0.2026, 0.1603], ["O", "4c", 0.2044, 0.2044, 0.4982]], "relaxed_in": "r²SCAN+U (U = 1 eV on V)", "starting_structure": "a calculated one from the Alexandria database"}, "values": {"neel_temperature_K": null, "mean_field_temperature_K": null, "curie_weiss_temperature_K": -5.8, "model_keeps_the_order": false, "magnon_bandwidth_meV": null, "mean_spins_with_what_they_induce_μB": {"V": 1.0}, "chief_couplings": [{"pair": "V–V", "distance_Å": 4.53, "neighbours": 4, "spins": "parallel", "J_meV": 0.09}, {"pair": "V–V", "distance_Å": 5.47, "neighbours": 4, "spins": "opposed", "J_meV": -0.44}, {"pair": "V–V", "distance_Å": 5.47, "neighbours": 4, "spins": "opposed", "J_meV": 0.11}, {"pair": "V–V", "distance_Å": 6.41, "neighbours": 2, "spins": "parallel", "J_meV": -0.23}, {"pair": "V–V", "distance_Å": 8.88, "neighbours": 2, "spins": "parallel", "J_meV": -0.04}]}, "ground_state": {"method": "r²SCAN+U", "program": "dft", "energy_above_hull_meV_per_atom": 36, "magnetic_order": "antiferromagnetic"}, "notes_on_the_results": {"notes": ["They are fitted to E = −Σ J e·e over pairs of unit vectors, so a positive J favours parallel spins. There are 5 couplings, out to 8.9 Å, which take in those of longer bonds. The fit has no separate term for 3 bonds within that reach. The fit misses the energies by 0.00 meV per spin, where those energies span 2.2 meV per spin. One of the orders lies 0.16 meV per spin below the calculated order.", "All of one atom's couplings add up to: V +1.13 meV. In such a sum each counts as positive where it favours this order. In the model, parallel spins lie 1.3 meV per spin above this order, with the structure held.", "Cooled in UppASD, the model ends in a spiral or canted state, 0.17 meV per spin below this order. That gain is 23.3% of the cooled state's energy. In that state the V–V pairs at 4.53 Å that are parallel in this order have a mean cosine of −0.72, and the V–V pairs at 5.47 Å that are opposed in this order have a mean cosine of 0.00.", "In a classical Monte Carlo (UppASD) the cooled state orders at 2.3 K, against 5.7 K in mean field. Since that state isn't the collinear order that was calculated, neither of its temperatures is given as a value."]}, "run_times": {"this_property": ["r²SCAN+U single point, 9 runs (spin-polarised): from 17 s (18 atoms, 75 k-points) to 63 s (36 atoms, 32 k-points) on 4 vCPUs (AMD EPYC), summing to 6.0 min.", "r²SCAN+U single point, 5 runs (36 atoms, spin-polarised): from 24 s (24 k-points) to 25 s (32 k-points) on 16 vCPUs (AMD EPYC), summing to 2.0 min.", "UppASD, classical Heisenberg Monte Carlo temperature scan with the model's ground state (2 spins and 16 couplings per cell, supercells of some thousands of spins): 76 s on 16 vCPUs (Intel Xeon).", "Together these used 77 vCPU-minutes."]}}